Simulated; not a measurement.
{"film": "amorphous In–Ga–Zn oxide (In:Ga:Zn = 2:2:1)", "defect": "one added H", "method": "Plane-wave PAW DFT in VASP 6.6.1, with the potentials In_d, Ga_d_GW, Zn, O and H, at 450 eV, in a periodic amorphous cell of about 72 metal atoms, made self-consistent at the one k-point (¼, ¼, ¼). Each run begins with a rough one in PBEsol, which in a charged cell gives a BRMIX warning, as it starts from neutral atoms. Every run is a single point at a structure that r²SCAN relaxed in our DFT code, in a cell that a learned potential had quenched. A defect's structure is a minimum from a search about one site. It needn't be the lowest there, nor its charge the stable one. The cell has one defect for about 100 O, and a uniform background cancels any charge. Its O are matched to the perfect film's by the least movement, which also names any vacant site, and a distance from the defect is from the nearest of that site and its H. r²SCAN and LAK are meta-GGAs, and HSE06 is a screened hybrid. A shift is a core electron's binding energy, as XPS sees it, less its element's mean in the perfect cell. An initial-state shift has no hole, and is that of the depth of r²SCAN's 1s level, for the metals too. A shift with the hole comes from the cost in total energy of taking an electron from one atom's O 1s, In 3d, Ga 2p or Zn 2p shell and out of the cell, while the valence electrons relax, without spin, and the atoms and the other core electrons are held. That cost less the 1s level's depth is set against its mean over eight O, or two atoms of that metal, drawn at random from the perfect cell, and the difference is added to the initial-state shift. A defect's cell is aligned with the perfect one on the levels of the half of the atoms that lie furthest from the defect. The atoms described are any hydroxyl's O, the nearest metal to any H on metal and, where electrons are trapped, the nearby metal or pair of metals whose spheres gain most s electrons in r²SCAN. Beside an H, those must also match the metals that hold the electrons in our DFT code. If that leaves no O or no metal, the most changed one is added, which is that within 4 Å whose 1s level the defect moves most, up or down. In, Ga and Zn count as bonded to O within 2.65, 2.35 and 2.5 Å, and to H within 2.45, 2.2 and 2.25, and H to O within 1.3.", "film's_making": "The film is modelled by 8 cubic, periodic and stoichiometric cells of 168 atoms, with no surface and no hydrogen of their own. A learned potential cooled each from a melt, at 10 K/ps from 1,900 to 700 K, at no pressure. r²SCAN relaxed the cells to zero pressure, though a cube keeps a shear stress of about 1 GPa, and aged them: it put a vacancy (neutral, and +2) or a proton at each O, or a hydride beside each metal atom, relaxed, undid that and relaxed again, and kept any form that was over 0.04 eV lower with no O–O or metal–metal bond. A wider search can still find lower ones. A sputtered or ALD film isn't made so, and its structure may differ.", "known_errors": "An initial-state shift can have the wrong sign beside a defect: in our first 450 or so defects, r²SCAN's hole added 0.4 to 1.0 eV at a hydroxyl, and took 0.3 to 1.0 eV from a metal with trapped electrons, 0.2 ± 0.1 from a hydride's metal and 0.1 ± 0.2 from an O beside a vacancy. Beside a charged defect that was alone, with no free carriers, the shifts would be roughly 0.2 eV higher for each positive charge and lower for each negative one, which can be 100% of them, and that isn't added. The few drawn atoms leave the zero of the shifts with a hole unsure by about 0.04 eV, or 8% of a shift of 0.5 eV. In five defects' cells, a cutoff of 600 eV or four k-points moved r²SCAN's shifts by at most 0.01 eV, or 2% of their mean size. Between gases, such shifts were within about 5% of those of PySCF with all electrons, though each metal had only two or three gases. No larger cell was tried, and no second code has repeated a film.", "lab_check": "Against hydroxyls' measured O 1s shifts in eight crystalline hydroxides and oxyhydroxides, r²SCAN's were 14% (0.16 eV) off on average, mostly too small, which passes our bar of 25%. LAK's and HSE06's were 12% off. In amorphous InGaZnO₄, ZnGa₂O₄ and ZnAl₂O₄, seven separations of O 1s from a metal's line, less the same in that metal's own oxide, were 92% (0.23 eV) off in r²SCAN, which misses that bar, though the sources themselves scatter by 0.1 to 0.3 eV. The shifts of metal–metal bonds in GaSe and InSe had the right sign and were 33% too small, but are too few for a test. No shift at a vacancy or a hydride was checked.", "series": "XPS shifts: added H atoms in amorphous In–Ga–Zn oxide (In:Ga:Zn = 2:2:1)", "cell": {"name": "cell 4, site 114", "atoms_with_no_defect": "In28 Ga28 Zn14 O98", "side_Å": 13.07, "film's_density_g/cm³": 5.88}, "charge": "−1", "hydrogen_is": "H on metal", "atoms_within_4_Å_of_the_defect_or_described_below,_by_their_numbers_in_this_cell,_xyz_in_Å": "H 168: 0.00 0.00 0.00; Ga 31: 1.10 0.36 1.06; Ga 47: 0.03 -0.05 -2.38; Zn 58: -1.96 1.49 -0.31; O 155: -1.40 1.06 -2.10; O 164: 0.36 0.07 2.76; O 92: 1.90 -0.14 -2.03; O 115: 1.50 2.17 0.97; O 73: 2.58 -0.79 1.21; O 99: 1.10 -2.65 -0.94; O 161: -2.69 0.64 1.23; Zn 66: -1.60 -0.14 2.59; O 133: -2.60 -1.22 -1.12; O 165: -0.41 -1.75 -2.98; O 96: -1.13 3.32 -0.19; In 21: 2.96 -1.71 -0.92; O 114: 0.28 -3.01 1.87; O 135: -2.30 -1.93 2.04; Ga 54: -3.26 -1.75 0.50; Zn 61: -1.69 -2.74 -1.98; In 11: -0.07 3.40 1.74; Ga 46: 0.44 -3.84 0.20; Ga 30: 2.81 2.84 -0.24", "about_this_form": ["This form came from a search for H on metal, which usually isn't the lowest at this charge: in r²SCAN a hydroxyl beside a metal–metal bond is often lower.", "The film doesn't go back once this defect is undone, so its changes include a lasting rearrangement."], "atoms": [{"line": "O 1s of atom 99", "is": "the most changed O within 4 Å", "neighbours_(and_how_many_O_each_metal_has)": "Ga at 1.78 Å (4 O), Zn at 2.00 Å (5 O), In at 2.08 Å (6 O)", "from_the_defect_Å": 3.02, "in_the_perfect_film": "Ga at 1.82 Å (4 O), Ga at 1.97 Å (4 O), In at 2.13 Å (6 O), Zn at 2.30 Å (5 O)", "moved_from_there_Å": 0.22, "initial-state_shift_in_r²SCAN_eV": -0.66, "of_which_the_change_from_the_perfect_film_eV": -0.75, "shift_with_the_hole_eV": {"r²SCAN": -0.57, "LAK": -0.58, "HSE06": -0.59}}, {"line": "Ga 2p of atom 31", "is": "the nearest metal to an H on metal", "neighbours": "O at 1.86, 1.87 and 1.88 Å; H at 1.57 Å; nearest metal Zn at 3.14 Å", "from_the_defect_Å": 1.57, "in_the_perfect_film": "O at 1.84, 1.85, 1.85 and 1.87 Å; nearest metal Ga at 3.09 Å", "moved_from_there_Å": 0.14, "initial-state_shift_in_r²SCAN_eV": 0.46, "of_which_the_change_from_the_perfect_film_eV": 0.12, "shift_with_the_hole_eV": {"r²SCAN": 0.32, "LAK": 0.31, "HSE06": 0.33}}], "other_atoms_within_4_Å": {"columns": "the atom (and its neighbours), its distance from the defect in Å, its initial-state shift in r²SCAN, and the change in that from the perfect film, in eV", "rows": ["Ga 47 (4 O) 2.39 0.17 -0.07", "Zn 58 (4 O, was 5 O) 2.48 0.12 -0.24", "O 155 (InGaZn, was Ga2Zn) 2.74 -0.29 -0.69", "O 164 (InGaZn) 2.78 0.37 -0.02", "O 92 (In2Ga) 2.78 -0.07 0.15", "O 115 (InGa2) 2.82 0.56 0.03", "O 73 (In3Ga) 2.96 0.82 0.04", "O 161 (GaZn2, was Ga2Zn2) 3.03 -0.63 -0.06", "Zn 66 (4 O) 3.05 -0.25 -0.05", "O 133 (InGaZn, was InGaZn2) 3.08 -0.40 -0.43", "O 165 (GaZn3) 3.48 -0.42 -0.40", "O 96 (InGaZn2) 3.51 0.65 -0.18", "In 21 (6 O) 3.54 -0.04 0.07", "O 114 (InGa2) 3.56 0.19 0.06", "O 135 (Ga2Zn) 3.63 -0.04 0.14", "Ga 54 (4 O, was 5 O) 3.73 -0.40 -0.21", "Zn 61 (4 O, was 5 O) 3.77 -0.18 -0.19", "In 11 (5 O) 3.82 0.27 0.00", "Ga 46 (4 O) 3.87 -0.10 -0.26", "Ga 30 (4 O) 4.00 0.05 0.04"]}, "initial-state_shifts_in_r²SCAN_of_the_cell's_98_O": {"mean_change_from_the_perfect_film_of_the_12_within_4_Å_eV": -0.18, "greatest_eV": {"here": 0.82, "at_the_same_sites_in_the_perfect_film": 0.83}, "number_over_+0.8_eV": {"here": 1, "at_the_same_sites_in_the_perfect_film": 1}}, "rough_addition_to_the_shifts_beside_the_defect_if_it_were_alone,_with_no_background_or_free_carriers,_as_a_point_charge_in_the_film's_calculated_static_permittivity_eV": -0.21, "mean_seconds_for_one_hole_on_16_vCPUs,_with_the_last_two_starting_from_r²SCAN's_orbitals": {"the start in PBEsol": 208, "r²SCAN": 358, "LAK": 439, "HSE06": 2562}, "run_times": ["r²SCAN ground state, with core levels and field gradients, in VASP, 2 runs (168 to 169 atoms): 670 to 685 s each on 16 vCPUs (AMD EPYC, Intel Xeon).", "single points with a core hole in r²SCAN, then LAK, then HSE06, in VASP, 2 runs (169 atoms): 3,454 to 3,683 s each on 16 vCPUs (AMD EPYC, Intel Xeon).", "LAK ground state, with core levels and field gradients, in VASP (169 atoms): 751 s on 16 vCPUs (Intel Xeon).", "HSE06 ground state, with core levels and field gradients, in VASP (169 atoms): 4,035 s on 16 vCPUs (Intel Xeon)."]}